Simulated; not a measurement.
{"formula": "C15H9Br3N2O4S", "space_group": "P-1", "property": "spin–orbit splittings at the band edges", "method": {"name": "r²SCAN with spin–orbit coupling", "program": "dft", "known_error": "In our tests on 11 semiconductors with no atom heavier than tellurium, r²SCAN's split-off energies were typically 5% under the measured ones (in Carrier and Wei, arXiv:cond-mat/0403409), while its gaps are usually too narrow, and its spin splittings have had only one test against measurement (Sakano et al., arXiv:1205.3005)."}, "notes": ["The bands, and so the gap, were made self-consistent with spin–orbit coupling, with no atom moved.", "The crystal has an inversion, which with time reversal keeps every level twofold, so no band's spins are split.", "Coordinates of k are in the reciprocal axes of the conventional cell.", "The remaining notes are on the crystal's structure and ground state.", "In a crystal of molecules, the gap in r²SCAN+rVV10 was typically 35 to 45% narrower than by G₀W₀ in our tests."], "values": {"r²SCAN_gap_without_the_coupling_eV": 2.68, "r²SCAN_gap_with_the_coupling_eV": 2.68, "valence_top_at": "near k = (−0.04, 0.25, 0.17)", "conduction_bottom_at": "zone-boundary point k = (0.5, 0, 0.5)", "valence_spin_splitting_meV": 0, "valence_spin_splitting_coefficient_α_eV_Å": 0, "conduction_spin_splitting_meV": 0, "conduction_spin_splitting_coefficient_α_eV_Å": 0}, "structure": {"cell": {"a": 7.205, "b": 8.701, "c": 12.908, "alpha": 82.31, "beta": 85.84, "gamma": 89.89}, "sites": [["C", "2i", 0.0166, 0.2267, 0.3934], ["C", "2i", 0.0353, 0.7271, 0.4241], ["C", "2i", 0.0726, 0.6345, 0.7747], ["C", "2i", 0.0889, 0.7125, 0.5261], ["C", "2i", 0.1211, 0.659, 0.8787], ["C", "2i", 0.1222, 0.1877, 0.5994], ["C", "2i", 0.1771, 0.1446, 0.4219], ["C", "2i", 0.1955, 0.5403, 0.9434], ["C", "2i", 0.23, 0.122, 0.5238], ["C", "2i", 0.2734, 0.5643, 0.0414], ["C", "2i", 0.3049, 0.7147, 0.0654], ["C", "2i", 0.325, 0.4387, 0.1124], ["C", "2i", 0.3769, 0.7401, 0.1582], ["C", "2i", 0.3982, 0.4637, 0.2053], ["C", "2i", 0.4213, 0.6134, 0.2292], ["H", "2i", -0.0253, 0.837, 0.9432], ["H", "2i", 0.0342, 0.8657, 0.7418], ["H", "2i", 0.118, 0.678, 0.3636], ["H", "2i", 0.1499, 0.402, 0.8491], ["H", "2i", 0.3107, 0.3217, 0.0936], ["H", "2i", 0.3519, 0.0548, 0.5438], ["H", "2i", 0.4022, 0.8579, 0.1721], ["H", "2i", 0.4396, 0.3651, 0.2588], ["H", "2i", 0.4793, 0.6318, 0.3018], ["O", "2i", 0.067, 0.5028, 0.7476], ["O", "2i", 0.205, 0.3969, 0.9189], ["O", "2i", 0.2089, 0.0063, 0.0145], ["O", "2i", 0.435, 0.886, 0.8962], ["N", "2i", 0.0373, 0.7659, 0.7091], ["N", "2i", 0.1006, 0.8104, 0.9083], ["S", "2i", 0.2726, 0.8725, 0.9684], ["Br", "2i", 0.1845, 0.1451, 0.7401], ["Br", "2i", 0.3257, 0.6248, 0.5484], ["Br", "2i", 0.3281, 0.0587, 0.3186]], "relaxed_in": "r²SCAN+rVV10", "starting_structure": "a measured one from the Crystallography Open Database"}, "ground_state": {"method": "r²SCAN+rVV10", "program": "dft", "energy_above_hull_meV_per_atom": 306, "magnetic_order": "none"}, "notes_on_the_results": {"notes": ["Without the coupling, neither edge is a threefold level that lies clear of the other bands, so no split-off energy is given.", "The remaining notes are on the crystal's structure and ground state.", "Its volume ends 6% smaller than in the measured structure from which it began. The calculation leaves out thermal and zero-point expansion."]}, "run_times": {"this_property": ["r²SCAN single point, 2 runs (68 atoms): 21 s (18 k-points) and 25 s (60 k-points) on 16 vCPUs.", "r²SCAN single point with band energies, 2 runs (68 atoms, 18 k-points): 33 s (bands at 52 k-points) and 38 s (bands at 83 k-points) on 16 vCPUs (AMD EPYC).", "r²SCAN+SOC single point with band energies (68 atoms, 18 k-points, with a search for the band edges over many further k-points): 76 s on 16 vCPUs (Intel Xeon).", "Together these used 51 vCPU-minutes."]}}